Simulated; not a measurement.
{"formula": "Dy3Ru4Al12", "space_group": "P6_3/mmc", "property": "magnetic moments under pressure", "method": {"name": "r²SCAN, from cells of slightly less and more volume with the shape and atoms relaxed, at 0 K", "program": "our DFT code", "known_error": "In our tests of r²SCAN on three strongly magnetic metals, the net moment's fall with pressure was within 12% of the measured one in two of them, but three times too small in YFe₂, and in 29 crystals whose d ln m/d ln V was 1 or more, another meta-GGA found no magnetic order in half, and typically differed by a factor of two in the rest; none of those tests used our PAW files with 4f in the core."}, "notes": ["The remaining notes are on the crystal's structure and ground state.", "Dy is calculated as trivalent, with its 4f electrons held in the core, so their moment and levels are left out. Its PAW file is pslibrary's, regenerated with an added f projector that was set by agreement with VASP."], "caution": "The crystal's structure or ground state is in some doubt; see the notes after the results.", "structure": {"cell": {"a": 8.762, "c": 9.501}, "sites": [["Dy", "6h", 0.1934, 0.3868, 0.25], ["Ru", "2a", 0, 0, 0], ["Ru", "6g", 0.5, 0, 0], ["Al", "2b", 0, 0, 0.25], ["Al", "4f", "1/3", "2/3", 0.0092], ["Al", "6h", 0.561, 0.122, 0.25], ["Al", "12k", 0.1623, 0.3246, 0.5769]], "relaxed_in": "r²SCAN", "starting_structure": "a calculated one from the Materials Project"}, "values": {"log_moment_slope_with_log_volume": null, "hydrostatic_bulk_modulus_GPa": 132}, "ground_state": {"method": "r²SCAN", "program": "our DFT code", "energy_above_hull_meV_per_atom": 0, "magnetic_order_without_4f_moments": "ferromagnetic", "kind_of_order_is_decided_in_this_method": false}, "notes_on_the_results": {"notes": ["With 2% less and more volume (steps of 0.02 in ln V), and the shape and atoms relaxed, in the same magnetic order, the pressure changes by +2.75 and −2.53 GPa, which is a bulk modulus of 132 GPa. Each 1% of volume changes a by 0.32% and c by 0.36%.", "The moments are too weak for a slope, at 0.046 μB per atom. From the squeezed cell to the stretched one, the integral of the spin density's size is 0.045, 0.046 and 0.047 μB per atom.", "The remaining notes are on the crystal's structure and ground state.", "The magnetic order is undecided, since the lowest states are too close to rank with confidence. DFT often gives a metal weak moments, outside its 4f shells, that the real one lacks, so this one's may not be real. In the real crystal, ordered 4f spins can induce such weak moments, and set their order."]}, "run_times": {"this_property": ["Our DFT code, r²SCAN relaxation in a fixed cell, 5 runs (38 atoms, 6×6×6 k-mesh, spin-polarised): from 1.7 min (2 steps) to 2.3 min (4 steps) on 16 vCPUs (AMD EPYC), summing to 9.7 min."]}}